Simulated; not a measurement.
{"material": "amorphous Zr₀.₆Hf₀.₄O₁.₂₂N₀.₅₂ on GaN", "family": "amorphous insulators on GaN and silicon carbide", "design": {"channel": "GaN", "host": "Zr", "guest": "Hf", "share": 0.4, "nitrogen": 0.3}, "what": "one periodic stack of amorphous Zr₀.₆Hf₀.₄O₁.₂₂N₀.₅₂ and GaN(0001), with two interfaces", "formula": "Ga120Hf16Zr24H18N144O53", "method": "Quenched from the melt with the learned potential PET-MAD, and partly relaxed in r²SCAN with the channel's inner planes held. The barriers use this stack's line-up, HSE06 edges for the channel, and dielectric-dependent PBE0 edges for the vibrating glass. The channel is two mirrored halves, whose backs are capped with hydrogen and face each other across a gap.", "check_against_measurements": {"summary": "Barriers for holes were compared with 18 photoemission values from three groups, mostly of simple oxides on GaN. A change of insulator within one group's values was 0.63 eV off, against 1.03 eV for predicting no change, but among the metal oxides alone it was hardly better than predicting no change. Barriers for electrons failed the same check (1.6 eV off, no better than no change), and oxynitrides, the interface's own dipole and the other properties are unchecked.", "properties": {"barrier for holes": {"bar": "missed, with an error in a change of 0.63 eV, where 0.5 was allowed and predicting no change gives 1.03", "least_change_taken_as_resolved": "0.65 eV"}}, "failed": {"barrier for electrons": "an error in a change of 1.63 eV, against a bar of 0.50 and 1.60 for predicting no change"}}, "known_limit": "Against 12 measured cases on GaN and SiC, ten of this method's conduction edges were within about 0.8 eV, as often high as low. MgO's was about 3 eV too low, and that of an oxide of Al and Ti 1.5 eV too high. So a change in the barrier for electrons between insulators was no better than predicting none.", "caveats": ["By our own rule, a cell is partly crystallised if its cations' strongest Bragg peak is over half a perfect crystal's. Glassy ones have 0.15 to 0.4 of it, and some lie between.", "The hybrid's gaps of these glasses can miss those of real films by about 2 eV either way. Silica's is 9.9 eV against a measured 8.9 (Afanas'ev and Stesmans, 2000), and MgO's barriers on GaN are 2.3 eV for holes and 0.1 for electrons, against a measured 1.2 and 2.8 (Supardan and colleagues, 2019)."], "against_photoemission": "This very pair wasn't compared. In the check's ZrO₂ on GaN, the insulator's conduction edge over the channel's valence edge is 0.32 eV below one group's measured value, and the barrier for holes is 0.75 eV above one group's measured value. Nitrogen moves the valence edge, and this design may miss by another amount.", "quench_ps": 13.8, "partly_crystallised": false, "strongest_bragg_peak_of_the_cations": 0.273, "barriers_ev": {"electrons": 1.321, "holes": -0.534}, "r2scan_gap_at_one_k_point_ev": 1.477, "largest_force_left_ev_angstrom": 0.134, "structure_from_learned_potential": {"lattice_angstrom": [[9.567, 5.524, 0.0], [-9.567, 5.524, 0.0], [0.0, 0.0, 44.943]], "sites_fractional": [["Ga", 0.9976, 0.5006, 0.6261], ["Ga", 0.1659, 0.8354, 0.6258], ["Ga", 0.0011, 0.0009, 0.6251], ["Ga", 0.1673, 0.3343, 0.6248], ["Ga", 0.3324, 0.6654, 0.6247], ["Ga", 0.3314, 0.1701, 0.6225], ["Ga", 0.496, 0.5016, 0.6208], ["Ga", 0.6638, 0.8369, 0.6228], ["Ga", 0.4979, 0.9992, 0.624], ["Ga", 0.6652, 0.3363, 0.6215], ["Ga", 0.8343, 0.664, 0.6243], ["Ga", 0.832, 0.1679, 0.6238], ["N", 0.1655, 0.6668, 0.6108], ["N", 0.3331, 0.0022, 0.6105], ["N", 0.1641, 0.168, 0.6101], ["N", 0.3272, 0.4995, 0.6089], ["N", 0.4959, 0.8334, 0.6099], ["N", 0.4979, 0.3352, 0.6086], ["N", 0.6686, 0.6703, 0.61], ["N", 0.8341, 0.0012, 0.6107], ["N", 0.664, 0.166, 0.61], ["N", 0.8342, 0.4998, 0.6093], ["N", 0.9985, 0.8338, 0.6102], ["N", 0.0009, 0.3353, 0.6107], ["Ga", 0.1662, 0.6666, 0.5672], ["Ga", 0.3328, 0.9994, 0.5667], ["Ga", 0.1658, 0.167, 0.5664], ["Ga", 0.3315, 0.4999, 0.5659], ["Ga", 0.4989, 0.833, 0.5662], ["Ga", 0.4996, 0.3333, 0.5654], ["Ga", 0.668, 0.6676, 0.5663], ["Ga", 0.8341, 0.0003, 0.5666], ["Ga", 0.6664, 0.1661, 0.5663], ["Ga", 0.8346, 0.5006, 0.5661], ["Ga", 0.0002, 0.8335, 0.5668], ["Ga", 0.0007, 0.3344, 0.567], ["N", 0.0, 0.5, 0.5523], ["N", 0.1667, 0.8333, 0.5523], ["N", 0.0, 0.0, 0.5523], ["N", 0.1667, 0.3333, 0.5523], ["N", 0.3333, 0.6667, 0.5523], ["N", 0.3333, 0.1667, 0.5523], ["N", 0.5, 0.5, 0.5523], ["N", 0.6667, 0.8333, 0.5523], ["N", 0.5, 0.0, 0.5523], ["N", 0.6667, 0.3333, 0.5523], ["N", 0.8333, 0.6667, 0.5523], ["N", 0.8333, 0.1667, 0.5523], ["Ga", 0.0, 0.5, 0.5087], ["Ga", 0.1667, 0.8333, 0.5087], ["Ga", 0.0, 0.0, 0.5087], ["Ga", 0.1667, 0.3333, 0.5087], ["Ga", 0.3333, 0.6667, 0.5087], ["Ga", 0.3333, 0.1667, 0.5087], ["Ga", 0.5, 0.5, 0.5087], ["Ga", 0.6667, 0.8333, 0.5087], ["Ga", 0.5, 0.0, 0.5087], ["Ga", 0.6667, 0.3333, 0.5087], ["Ga", 0.8333, 0.6667, 0.5087], ["Ga", 0.8333, 0.1667, 0.5087], ["N", 0.1667, 0.6667, 0.4945], ["N", 0.3333, 1.0, 0.4945], ["N", 0.1667, 0.1667, 0.4945], ["N", 0.3333, 0.5, 0.4945], ["N", 0.5, 0.8333, 0.4945], ["N", 0.5, 0.3333, 0.4945], ["N", 0.6667, 0.6667, 0.4945], ["N", 0.8333, 1.0, 0.4945], ["N", 0.6667, 0.1667, 0.4945], ["N", 0.8333, 0.5, 0.4945], ["N", 0.0, 0.8333, 0.4945], ["N", 1.0, 0.3333, 0.4945], ["Ga", 0.1667, 0.6667, 0.4509], ["Ga", 0.3333, 1.0, 0.4509], ["Ga", 0.1667, 0.1667, 0.4509], ["Ga", 0.3333, 0.5, 0.4509], ["Ga", 0.5, 0.8333, 0.4509], ["Ga", 0.5, 0.3333, 0.4509], ["Ga", 0.6667, 0.6667, 0.4509], ["Ga", 0.8333, 1.0, 0.4509], ["Ga", 0.6667, 0.1667, 0.4509], ["Ga", 0.8333, 0.5, 0.4509], ["Ga", 0.0, 0.8333, 0.4509], ["Ga", 1.0, 0.3333, 0.4509], ["N", 0.0, 0.5, 0.4367], ["N", 0.1667, 0.8333, 0.4367], ["N", 0.0, 0.0, 0.4367], ["N", 0.1667, 0.3333, 0.4367], ["N", 0.3333, 0.6667, 0.4367], ["N", 0.3333, 0.1667, 0.4367], ["N", 0.5, 0.5, 0.4367], ["N", 0.6667, 0.8333, 0.4367], ["N", 0.5, 0.0, 0.4367], ["N", 0.6667, 0.3333, 0.4367], ["N", 0.8333, 0.6667, 0.4367], ["N", 0.8333, 0.1667, 0.4367], ["Ga", 0.0, 0.5, 0.3931], ["Ga", 0.1667, 0.8333, 0.3931], ["Ga", 0.0, 0.0, 0.3931], ["Ga", 0.1667, 0.3333, 0.3931], ["Ga", 0.3333, 0.6667, 0.3931], ["Ga", 0.3333, 0.1667, 0.3931], ["Ga", 0.5, 0.5, 0.3931], ["Ga", 0.6667, 0.8333, 0.3931], ["Ga", 0.5, 0.0, 0.3931], ["Ga", 0.6667, 0.3333, 0.3931], ["Ga", 0.8333, 0.6667, 0.3931], ["Ga", 0.8333, 0.1667, 0.3931], ["N", 0.1667, 0.6667, 0.3789], ["N", 0.3333, 1.0, 0.3789], ["N", 0.1667, 0.1667, 0.3789], ["N", 0.3333, 0.5, 0.3789], ["N", 0.5, 0.8333, 0.3789], ["N", 0.5, 0.3333, 0.3789], ["N", 0.6667, 0.6667, 0.3789], ["N", 0.8333, 1.0, 0.3789], ["N", 0.6667, 0.1667, 0.3789], ["N", 0.8333, 0.5, 0.3789], ["N", 0.0, 0.8333, 0.3789], ["N", 1.0, 0.3333, 0.3789], ["H", 0.3333, 1.0, 0.3562], ["H", 0.1667, 0.1667, 0.3562], ["H", 0.3333, 0.5, 0.3562], ["H", 0.5, 0.8333, 0.3562], ["H", 0.6667, 0.6667, 0.3562], ["H", 0.6667, 0.1667, 0.3562], ["H", 0.8333, 0.5, 0.3562], ["H", 0.0, 0.8333, 0.3562], ["H", 1.0, 0.3333, 0.3562], ["Ga", 0.0066, 0.4991, 0.0008], ["Ga", 0.1668, 0.8287, 0.0005], ["Ga", 0.001, 0.9954, 0.998], ["Ga", 0.1644, 0.3303, 0.0017], ["Ga", 0.3352, 0.6586, 0.9999], ["Ga", 0.3356, 0.1658, 0.0074], ["Ga", 0.4955, 0.489, 0.9973], ["Ga", 0.6689, 0.8298, 0.0074], ["Ga", 0.4992, 0.9947, 0.999], ["Ga", 0.6705, 0.3274, 0.9981], ["Ga", 0.8323, 0.658, 0.9992], ["Ga", 0.833, 0.1607, 0.9992], ["N", 0.173, 0.6667, 0.0148], ["N", 0.3333, 0.9961, 0.0141], ["N", 0.166, 0.1622, 0.0146], ["N", 0.3344, 0.4945, 0.0148], ["N", 0.4997, 0.8284, 0.0139], ["N", 0.5056, 0.3299, 0.0147], ["N", 0.664, 0.6583, 0.0129], ["N", 0.8368, 0.9958, 0.0151], ["N", 0.6655, 0.1601, 0.0141], ["N", 0.8348, 0.4947, 0.0139], ["N", 0.9989, 0.8281, 0.0137], ["N", 0.9971, 0.3285, 0.0149], ["Ga", 0.1673, 0.6663, 0.058], ["Ga", 0.3334, 0.9981, 0.0586], ["Ga", 0.1651, 0.1661, 0.0586], ["Ga", 0.3339, 0.4996, 0.0578], ["Ga", 0.4984, 0.8328, 0.0584], ["Ga", 0.5028, 0.3348, 0.0584], ["Ga", 0.6665, 0.6637, 0.058], ["Ga", 0.8355, 0.0017, 0.0586], ["Ga", 0.6669, 0.1665, 0.0573], ["Ga", 0.8336, 0.499, 0.0574], ["Ga", 0.9996, 0.8328, 0.0573], ["Ga", 0.9991, 0.3329, 0.058], ["N", 0.0, 0.5, 0.072], ["N", 0.1667, 0.8333, 0.072], ["N", 0.0, 0.0, 0.072], ["N", 0.1667, 0.3333, 0.072], ["N", 0.3333, 0.6667, 0.072], ["N", 0.3333, 0.1667, 0.072], ["N", 0.5, 0.5, 0.072], ["N", 0.6667, 0.8333, 0.072], ["N", 0.5, 0.0, 0.072], ["N", 0.6667, 0.3333, 0.072], ["N", 0.8333, 0.6667, 0.072], ["N", 0.8333, 0.1667, 0.072], ["Ga", 0.0, 0.5, 0.1156], ["Ga", 0.1667, 0.8333, 0.1156], ["Ga", 0.0, 0.0, 0.1156], ["Ga", 0.1667, 0.3333, 0.1156], ["Ga", 0.3333, 0.6667, 0.1156], ["Ga", 0.3333, 0.1667, 0.1156], ["Ga", 0.5, 0.5, 0.1156], ["Ga", 0.6667, 0.8333, 0.1156], ["Ga", 0.5, 0.0, 0.1156], ["Ga", 0.6667, 0.3333, 0.1156], ["Ga", 0.8333, 0.6667, 0.1156], ["Ga", 0.8333, 0.1667, 0.1156], ["N", 0.1667, 0.6667, 0.1298], ["N", 0.3333, 1.0, 0.1298], ["N", 0.1667, 0.1667, 0.1298], ["N", 0.3333, 0.5, 0.1298], ["N", 0.5, 0.8333, 0.1298], ["N", 0.5, 0.3333, 0.1298], ["N", 0.6667, 0.6667, 0.1298], ["N", 0.8333, 1.0, 0.1298], ["N", 0.6667, 0.1667, 0.1298], ["N", 0.8333, 0.5, 0.1298], ["N", 0.0, 0.8333, 0.1298], ["N", 1.0, 0.3333, 0.1298], ["Ga", 0.1667, 0.6667, 0.1734], ["Ga", 0.3333, 1.0, 0.1734], ["Ga", 0.1667, 0.1667, 0.1734], ["Ga", 0.3333, 0.5, 0.1734], ["Ga", 0.5, 0.8333, 0.1734], ["Ga", 0.5, 0.3333, 0.1734], ["Ga", 0.6667, 0.6667, 0.1734], ["Ga", 0.8333, 1.0, 0.1734], ["Ga", 0.6667, 0.1667, 0.1734], ["Ga", 0.8333, 0.5, 0.1734], ["Ga", 0.0, 0.8333, 0.1734], ["Ga", 1.0, 0.3333, 0.1734], ["N", 0.0, 0.5, 0.1876], ["N", 0.1667, 0.8333, 0.1876], ["N", 0.0, 0.0, 0.1876], ["N", 0.1667, 0.3333, 0.1876], ["N", 0.3333, 0.6667, 0.1876], ["N", 0.3333, 0.1667, 0.1876], ["N", 0.5, 0.5, 0.1876], ["N", 0.6667, 0.8333, 0.1876], ["N", 0.5, 0.0, 0.1876], ["N", 0.6667, 0.3333, 0.1876], ["N", 0.8333, 0.6667, 0.1876], ["N", 0.8333, 0.1667, 0.1876], ["Ga", 0.0, 0.5, 0.2312], ["Ga", 0.1667, 0.8333, 0.2312], ["Ga", 0.0, 0.0, 0.2312], ["Ga", 0.1667, 0.3333, 0.2312], ["Ga", 0.3333, 0.6667, 0.2312], ["Ga", 0.3333, 0.1667, 0.2312], ["Ga", 0.5, 0.5, 0.2312], ["Ga", 0.6667, 0.8333, 0.2312], ["Ga", 0.5, 0.0, 0.2312], ["Ga", 0.6667, 0.3333, 0.2312], ["Ga", 0.8333, 0.6667, 0.2312], ["Ga", 0.8333, 0.1667, 0.2312], ["N", 0.1667, 0.6667, 0.2454], ["N", 0.3333, 1.0, 0.2454], ["N", 0.1667, 0.1667, 0.2454], ["N", 0.3333, 0.5, 0.2454], ["N", 0.5, 0.8333, 0.2454], ["N", 0.5, 0.3333, 0.2454], ["N", 0.6667, 0.6667, 0.2454], ["N", 0.8333, 1.0, 0.2454], ["N", 0.6667, 0.1667, 0.2454], ["N", 0.8333, 0.5, 0.2454], ["N", 0.0, 0.8333, 0.2454], ["N", 1.0, 0.3333, 0.2454], ["H", 0.3333, 1.0, 0.2681], ["H", 0.1667, 0.1667, 0.2681], ["H", 0.3333, 0.5, 0.2681], ["H", 0.5, 0.8333, 0.2681], ["H", 0.6667, 0.6667, 0.2681], ["H", 0.6667, 0.1667, 0.2681], ["H", 0.8333, 0.5, 0.2681], ["H", 0.0, 0.8333, 0.2681], ["H", 1.0, 0.3333, 0.2681], ["O", 0.014, 0.1738, 0.7199], ["Zr", 0.1751, 0.8623, 0.8051], ["O", 0.213, 0.5393, 0.9061], ["O", 0.6398, 0.8345, 0.6645], ["O", 0.011, 0.646, 0.9135], ["N", 0.4521, 0.3737, 0.8388], ["O", 0.1681, 0.4847, 0.7852], ["Hf", 0.9936, 0.1527, 0.9346], ["N", 0.1947, 0.51, 0.7226], ["Zr", 0.9873, 0.3118, 0.6891], ["N", 0.7949, 0.8093, 0.7136], ["N", 0.006, 0.9954, 0.9561], ["Hf", 0.3238, 0.2601, 0.875], ["O", 0.8959, 0.3742, 0.7223], ["N", 0.4673, 0.4463, 0.9573], ["N", 0.8572, 0.4613, 0.7906], ["O", 0.1471, 0.3216, 0.961], ["Hf", 0.8716, 0.4579, 0.9309], ["O", 0.5808, 0.2199, 0.7753], ["Zr", 0.0298, 0.4894, 0.8183], ["Zr", 0.3097, 0.4513, 0.9331], ["O", 0.9775, 0.7893, 0.7791], ["O", 0.2459, 0.2755, 0.7821], ["Hf", 0.5584, 0.374, 0.9266], ["O", 0.4185, 0.5702, 0.7722], ["Zr", 0.3158, 0.6689, 0.757], ["Zr", 0.205, 0.683, 0.9324], ["O", 0.6482, 0.3384, 0.6627], ["Zr", 0.6605, 0.1309, 0.9378], ["O", 0.9219, 0.2912, 0.8393], ["N", 0.1676, 0.728, 0.77], ["Hf", 0.586, 0.5739, 0.8598], ["N", 0.1518, 0.8246, 0.6672], ["O", 0.4791, 0.5293, 0.6601], ["O", 0.663, 0.7532, 0.8816], ["O", 0.6595, 0.0278, 0.8344], ["O", 0.8406, 0.1776, 0.6644], ["O", 0.9265, 0.5246, 0.8542], ["O", 0.082, 0.9702, 0.7241], ["O", 0.4381, 0.1944, 0.9057], ["Zr", 0.7625, 0.3071, 0.8718], ["Zr", 0.5244, 0.05, 0.805], ["Hf", 0.5475, 0.8872, 0.6981], ["O", 0.9327, 0.0141, 0.7834], ["O", 0.7856, 0.5577, 0.7321], ["O", 0.1649, 0.8244, 0.9588], ["Zr", 0.169, 0.6691, 0.6873], ["N", 0.2928, 0.3185, 0.7253], ["Hf", 0.2289, 0.9117, 0.7384], ["O", 0.9331, 0.2469, 0.7704], ["O", 0.2395, 0.053, 0.8714], ["O", 0.3328, 0.6408, 0.9585], ["O", 0.1614, 0.704, 0.8335], ["N", 0.0254, 0.8529, 0.8362], ["Hf", 0.663, 0.6741, 0.6824], ["Zr", 0.8448, 0.9727, 0.7405], ["O", 0.0511, 0.7165, 0.718], ["O", 0.4196, 0.8212, 0.7965], ["Zr", 0.6945, 0.9442, 0.8726], ["Zr", 0.3651, 0.7273, 0.838], ["O", 0.4599, 0.4585, 0.8972], ["Hf", 0.8535, 0.8221, 0.8084], ["O", 0.0283, 0.0067, 0.6667], ["O", 0.3398, 0.1885, 0.6641], ["O", 0.4914, 0.9853, 0.9583], ["N", 0.6809, 0.323, 0.9557], ["N", 0.3057, 0.0282, 0.7779], ["N", 0.1805, 0.2736, 0.9059], ["Hf", 0.1905, 0.1488, 0.6978], ["O", 0.8394, 0.6512, 0.9579], ["Zr", 0.3885, 0.233, 0.7582], ["O", 0.897, 0.0546, 0.8948], ["Zr", 0.3499, 0.4896, 0.697], ["N", 0.8265, 0.1367, 0.958], ["N", 0.2075, 0.5032, 0.844], ["O", 0.1737, 0.3305, 0.6687], ["Zr", 0.8515, 0.1127, 0.81], ["N", 0.9102, 0.3307, 0.9045], ["O", 0.5527, 0.5114, 0.7102], ["Hf", 0.3035, 0.4099, 0.8184], ["N", 0.9893, 0.492, 0.6694], ["O", 0.639, 0.2723, 0.7167], ["O", 0.6887, 0.0621, 0.7812], ["O", 0.3673, 0.9592, 0.8369], ["N", 0.3503, 0.1093, 0.7192], ["Zr", 0.5953, 0.6111, 0.7507], ["N", 0.7229, 0.4403, 0.8975], ["Zr", 0.4044, 0.0032, 0.8809], ["Zr", 0.029, 0.0168, 0.8639], ["O", 0.5026, 0.0062, 0.6676], ["O", 0.7265, 0.6095, 0.8252], ["O", 0.9843, 0.8516, 0.8947], ["O", 0.4752, 0.6259, 0.8333], ["O", 0.5522, 0.4306, 0.7732], ["Zr", 0.7957, 0.4598, 0.6948], ["N", 0.1531, 0.2329, 0.8467], ["O", 0.6245, 0.2456, 0.8333], ["O", 0.7183, 0.7875, 0.7724], ["O", 0.3494, 0.8303, 0.7208], ["N", 0.6989, 0.0324, 0.7239], ["Zr", 0.089, 0.357, 0.8759], ["N", 0.8461, 0.959, 0.8389], ["O", 0.038, 0.5261, 0.9601], ["N", 0.6271, 0.0977, 0.8923], ["O", 0.4687, 0.8377, 0.8731], ["N", 0.8207, 0.6473, 0.667], ["Hf", 0.661, 0.4072, 0.8068], ["Zr", 0.0432, 0.7253, 0.8694], ["Hf", 0.9825, 0.8252, 0.6893], ["O", 0.4913, 0.6984, 0.7196], ["Hf", 0.493, 0.1688, 0.6857], ["O", 0.3304, 0.6628, 0.6669], ["Zr", 0.9508, 0.6166, 0.7592], ["Hf", 0.7423, 0.2143, 0.7487], ["O", 0.2423, 0.822, 0.8957], ["Zr", 0.9945, 0.8201, 0.9382], ["Hf", 0.1373, 0.3342, 0.7531]]}, "structure_after_r2scan": {"lattice_angstrom": [[9.567, 5.524, 0.0], [-9.567, 5.524, 0.0], [0.0, 0.0, 44.943]], "sites_fractional": [["Ga", 0.9975, 0.5005, 0.6266], ["Ga", 0.1642, 0.8336, 0.6265], ["Ga", 0.9997, 0.9991, 0.625], ["Ga", 0.1663, 0.3335, 0.6249], ["Ga", 0.3305, 0.6651, 0.6252], ["Ga", 0.3304, 0.1697, 0.6223], ["Ga", 0.4942, 0.5012, 0.6212], ["Ga", 0.6623, 0.8364, 0.6233], ["Ga", 0.4968, 0.9985, 0.6243], ["Ga", 0.664, 0.3353, 0.6213], ["Ga", 0.8329, 0.6632, 0.6245], ["Ga", 0.8312, 0.1669, 0.6233], ["N", 0.1646, 0.6665, 0.6108], ["N", 0.3319, 0.0014, 0.6107], ["N", 0.1629, 0.1672, 0.6099], ["N", 0.3259, 0.4993, 0.609], ["N", 0.4947, 0.8331, 0.61], ["N", 0.497, 0.3356, 0.6085], ["N", 0.6666, 0.6697, 0.61], ["N", 0.8328, 0.9998, 0.6104], ["N", 0.6627, 0.1649, 0.6098], ["N", 0.8333, 0.4989, 0.6094], ["N", 0.9978, 0.8327, 0.6101], ["N", 0.0005, 0.335, 0.6106], ["Ga", 0.1661, 0.6665, 0.5675], ["Ga", 0.3326, 0.9992, 0.567], ["Ga", 0.1656, 0.167, 0.5665], ["Ga", 0.3313, 0.5, 0.5661], ["Ga", 0.4986, 0.8329, 0.5665], ["Ga", 0.4996, 0.3336, 0.5656], ["Ga", 0.6678, 0.6676, 0.5666], ["Ga", 0.8339, 1.0, 0.5668], ["Ga", 0.666, 0.1659, 0.5664], ["Ga", 0.8347, 0.5007, 0.5664], ["Ga", 0.0001, 0.8333, 0.567], ["Ga", 0.0009, 0.3347, 0.5671], ["N", 0.0, 0.5, 0.5523], ["N", 0.1667, 0.8333, 0.5523], ["N", 0.0, 0.0, 0.5523], ["N", 0.1667, 0.3333, 0.5523], ["N", 0.3333, 0.6667, 0.5523], ["N", 0.3333, 0.1667, 0.5523], ["N", 0.5, 0.5, 0.5523], ["N", 0.6667, 0.8333, 0.5523], ["N", 0.5, 0.0, 0.5523], ["N", 0.6667, 0.3333, 0.5523], ["N", 0.8333, 0.6667, 0.5523], ["N", 0.8333, 0.1667, 0.5523], ["Ga", 0.0, 0.5, 0.5087], ["Ga", 0.1667, 0.8333, 0.5087], ["Ga", 0.0, 0.0, 0.5087], ["Ga", 0.1667, 0.3333, 0.5087], ["Ga", 0.3333, 0.6667, 0.5087], ["Ga", 0.3333, 0.1667, 0.5087], ["Ga", 0.5, 0.5, 0.5087], ["Ga", 0.6667, 0.8333, 0.5087], ["Ga", 0.5, 0.0, 0.5087], ["Ga", 0.6667, 0.3333, 0.5087], ["Ga", 0.8333, 0.6667, 0.5087], ["Ga", 0.8333, 0.1667, 0.5087], ["N", 0.1667, 0.6667, 0.4945], ["N", 0.3333, 1.0, 0.4945], ["N", 0.1667, 0.1667, 0.4945], ["N", 0.3333, 0.5, 0.4945], ["N", 0.5, 0.8333, 0.4945], ["N", 0.5, 0.3333, 0.4945], ["N", 0.6667, 0.6667, 0.4945], ["N", 0.8333, 1.0, 0.4945], ["N", 0.6667, 0.1667, 0.4945], ["N", 0.8333, 0.5, 0.4945], ["N", 0.0, 0.8333, 0.4945], ["N", 1.0, 0.3333, 0.4945], ["Ga", 0.1667, 0.6667, 0.4509], ["Ga", 0.3333, 1.0, 0.4509], ["Ga", 0.1667, 0.1667, 0.4509], ["Ga", 0.3333, 0.5, 0.4509], ["Ga", 0.5, 0.8333, 0.4509], ["Ga", 0.5, 0.3333, 0.4509], ["Ga", 0.6667, 0.6667, 0.4509], ["Ga", 0.8333, 1.0, 0.4509], ["Ga", 0.6667, 0.1667, 0.4509], ["Ga", 0.8333, 0.5, 0.4509], ["Ga", 0.0, 0.8333, 0.4509], ["Ga", 1.0, 0.3333, 0.4509], ["N", 0.0, 0.5, 0.4367], ["N", 0.1667, 0.8333, 0.4367], ["N", 0.0, 0.0, 0.4367], ["N", 0.1667, 0.3333, 0.4367], ["N", 0.3333, 0.6667, 0.4367], ["N", 0.3333, 0.1667, 0.4367], ["N", 0.5, 0.5, 0.4367], ["N", 0.6667, 0.8333, 0.4367], ["N", 0.5, 0.0, 0.4367], ["N", 0.6667, 0.3333, 0.4367], ["N", 0.8333, 0.6667, 0.4367], ["N", 0.8333, 0.1667, 0.4367], ["Ga", 0.0, 0.5, 0.3931], ["Ga", 0.1667, 0.8333, 0.3931], ["Ga", 0.0, 0.0, 0.3931], ["Ga", 0.1667, 0.3333, 0.3931], ["Ga", 0.3333, 0.6667, 0.3931], ["Ga", 0.3333, 0.1667, 0.3931], ["Ga", 0.5, 0.5, 0.3931], ["Ga", 0.6667, 0.8333, 0.3931], ["Ga", 0.5, 0.0, 0.3931], ["Ga", 0.6667, 0.3333, 0.3931], ["Ga", 0.8333, 0.6667, 0.3931], ["Ga", 0.8333, 0.1667, 0.3931], ["N", 0.1667, 0.6667, 0.3789], ["N", 0.3333, 1.0, 0.3789], ["N", 0.1667, 0.1667, 0.3789], ["N", 0.3333, 0.5, 0.3789], ["N", 0.5, 0.8333, 0.3789], ["N", 0.5, 0.3333, 0.3789], ["N", 0.6667, 0.6667, 0.3789], ["N", 0.8333, 1.0, 0.3789], ["N", 0.6667, 0.1667, 0.3789], ["N", 0.8333, 0.5, 0.3789], ["N", 0.0, 0.8333, 0.3789], ["N", 1.0, 0.3333, 0.3789], ["H", 0.3333, 1.0, 0.3562], ["H", 0.1667, 0.1667, 0.3562], ["H", 0.3333, 0.5, 0.3562], ["H", 0.5, 0.8333, 0.3562], ["H", 0.6667, 0.6667, 0.3562], ["H", 0.6667, 0.1667, 0.3562], ["H", 0.8333, 0.5, 0.3562], ["H", 0.0, 0.8333, 0.3562], ["H", 1.0, 0.3333, 0.3562], ["Ga", 0.0083, 0.5037, 0.0003], ["Ga", 0.168, 0.8328, 0.0005], ["Ga", 0.0031, 0.001, 0.9977], ["Ga", 0.1666, 0.3354, 0.0011], ["Ga", 0.3364, 0.6631, 0.9998], ["Ga", 0.3369, 0.1702, 0.0061], ["Ga", 0.4965, 0.4929, 0.997], ["Ga", 0.6702, 0.8339, 0.0066], ["Ga", 0.5012, 0.9997, 0.9989], ["Ga", 0.6728, 0.3332, 0.9976], ["Ga", 0.8346, 0.6638, 0.999], ["Ga", 0.8351, 0.1649, 0.9987], ["N", 0.1744, 0.6707, 0.015], ["N", 0.335, 0.0007, 0.0141], ["N", 0.1682, 0.1675, 0.0145], ["N", 0.3356, 0.4989, 0.0148], ["N", 0.5015, 0.8329, 0.014], ["N", 0.5071, 0.3335, 0.0146], ["N", 0.6656, 0.6627, 0.0131], ["N", 0.838, 0.9995, 0.0149], ["N", 0.6677, 0.165, 0.0139], ["N", 0.8373, 0.5002, 0.0138], ["N", 0.0007, 0.8333, 0.0139], ["N", 0.9992, 0.333, 0.0148], ["Ga", 0.1674, 0.6667, 0.0578], ["Ga", 0.3336, 0.999, 0.0581], ["Ga", 0.1655, 0.1667, 0.0582], ["Ga", 0.3338, 0.4999, 0.0576], ["Ga", 0.4986, 0.8332, 0.0581], ["Ga", 0.5029, 0.3349, 0.0579], ["Ga", 0.6665, 0.6642, 0.0576], ["Ga", 0.8356, 0.0019, 0.0582], ["Ga", 0.6672, 0.1672, 0.0569], ["Ga", 0.8338, 0.4996, 0.0571], ["Ga", 0.9997, 0.8334, 0.0571], ["Ga", 0.9993, 0.3335, 0.0576], ["N", 0.0, 0.5, 0.072], ["N", 0.1667, 0.8333, 0.072], ["N", 0.0, 0.0, 0.072], ["N", 0.1667, 0.3333, 0.072], ["N", 0.3333, 0.6667, 0.072], ["N", 0.3333, 0.1667, 0.072], ["N", 0.5, 0.5, 0.072], ["N", 0.6667, 0.8333, 0.072], ["N", 0.5, 0.0, 0.072], ["N", 0.6667, 0.3333, 0.072], ["N", 0.8333, 0.6667, 0.072], ["N", 0.8333, 0.1667, 0.072], ["Ga", 0.0, 0.5, 0.1156], ["Ga", 0.1667, 0.8333, 0.1156], ["Ga", 0.0, 0.0, 0.1156], ["Ga", 0.1667, 0.3333, 0.1156], ["Ga", 0.3333, 0.6667, 0.1156], ["Ga", 0.3333, 0.1667, 0.1156], ["Ga", 0.5, 0.5, 0.1156], ["Ga", 0.6667, 0.8333, 0.1156], ["Ga", 0.5, 0.0, 0.1156], ["Ga", 0.6667, 0.3333, 0.1156], ["Ga", 0.8333, 0.6667, 0.1156], ["Ga", 0.8333, 0.1667, 0.1156], ["N", 0.1667, 0.6667, 0.1298], ["N", 0.3333, 1.0, 0.1298], ["N", 0.1667, 0.1667, 0.1298], ["N", 0.3333, 0.5, 0.1298], ["N", 0.5, 0.8333, 0.1298], ["N", 0.5, 0.3333, 0.1298], ["N", 0.6667, 0.6667, 0.1298], ["N", 0.8333, 1.0, 0.1298], ["N", 0.6667, 0.1667, 0.1298], ["N", 0.8333, 0.5, 0.1298], ["N", 0.0, 0.8333, 0.1298], ["N", 1.0, 0.3333, 0.1298], ["Ga", 0.1667, 0.6667, 0.1734], ["Ga", 0.3333, 1.0, 0.1734], ["Ga", 0.1667, 0.1667, 0.1734], ["Ga", 0.3333, 0.5, 0.1734], ["Ga", 0.5, 0.8333, 0.1734], ["Ga", 0.5, 0.3333, 0.1734], ["Ga", 0.6667, 0.6667, 0.1734], ["Ga", 0.8333, 1.0, 0.1734], ["Ga", 0.6667, 0.1667, 0.1734], ["Ga", 0.8333, 0.5, 0.1734], ["Ga", 0.0, 0.8333, 0.1734], ["Ga", 1.0, 0.3333, 0.1734], ["N", 0.0, 0.5, 0.1876], ["N", 0.1667, 0.8333, 0.1876], ["N", 0.0, 0.0, 0.1876], ["N", 0.1667, 0.3333, 0.1876], ["N", 0.3333, 0.6667, 0.1876], ["N", 0.3333, 0.1667, 0.1876], ["N", 0.5, 0.5, 0.1876], ["N", 0.6667, 0.8333, 0.1876], ["N", 0.5, 0.0, 0.1876], ["N", 0.6667, 0.3333, 0.1876], ["N", 0.8333, 0.6667, 0.1876], ["N", 0.8333, 0.1667, 0.1876], ["Ga", 0.0, 0.5, 0.2312], ["Ga", 0.1667, 0.8333, 0.2312], ["Ga", 0.0, 0.0, 0.2312], ["Ga", 0.1667, 0.3333, 0.2312], ["Ga", 0.3333, 0.6667, 0.2312], ["Ga", 0.3333, 0.1667, 0.2312], ["Ga", 0.5, 0.5, 0.2312], ["Ga", 0.6667, 0.8333, 0.2312], ["Ga", 0.5, 0.0, 0.2312], ["Ga", 0.6667, 0.3333, 0.2312], ["Ga", 0.8333, 0.6667, 0.2312], ["Ga", 0.8333, 0.1667, 0.2312], ["N", 0.1667, 0.6667, 0.2454], ["N", 0.3333, 1.0, 0.2454], ["N", 0.1667, 0.1667, 0.2454], ["N", 0.3333, 0.5, 0.2454], ["N", 0.5, 0.8333, 0.2454], ["N", 0.5, 0.3333, 0.2454], ["N", 0.6667, 0.6667, 0.2454], ["N", 0.8333, 1.0, 0.2454], ["N", 0.6667, 0.1667, 0.2454], ["N", 0.8333, 0.5, 0.2454], ["N", 0.0, 0.8333, 0.2454], ["N", 1.0, 0.3333, 0.2454], ["H", 0.3333, 1.0, 0.2681], ["H", 0.1667, 0.1667, 0.2681], ["H", 0.3333, 0.5, 0.2681], ["H", 0.5, 0.8333, 0.2681], ["H", 0.6667, 0.6667, 0.2681], ["H", 0.6667, 0.1667, 0.2681], ["H", 0.8333, 0.5, 0.2681], ["H", 0.0, 0.8333, 0.2681], ["H", 1.0, 0.3333, 0.2681], ["O", 0.0128, 0.1735, 0.719], ["Zr", 0.1851, 0.8699, 0.8062], ["O", 0.219, 0.5536, 0.906], ["O", 0.6358, 0.8326, 0.6645], ["O", 0.0177, 0.6589, 0.9142], ["N", 0.4648, 0.3912, 0.8382], ["O", 0.1691, 0.4682, 0.7865], ["Hf", 0.0007, 0.1661, 0.934], ["N", 0.1904, 0.5063, 0.7235], ["Zr", 0.9838, 0.3071, 0.6887], ["N", 0.7923, 0.8073, 0.7135], ["N", 0.0139, 0.0091, 0.9561], ["Hf", 0.3334, 0.2757, 0.8743], ["O", 0.8847, 0.3612, 0.7199], ["N", 0.4679, 0.4499, 0.9573], ["N", 0.8573, 0.4822, 0.7928], ["O", 0.1511, 0.3329, 0.9607], ["Hf", 0.8788, 0.4672, 0.9302], ["O", 0.5847, 0.2321, 0.7758], ["Zr", 0.0431, 0.519, 0.8161], ["Zr", 0.3148, 0.4621, 0.9322], ["O", 0.0042, 0.8222, 0.7776], ["O", 0.2583, 0.2824, 0.7817], ["Hf", 0.5665, 0.3873, 0.9258], ["O", 0.4245, 0.5864, 0.7738], ["Zr", 0.3052, 0.6658, 0.7598], ["Zr", 0.2128, 0.6971, 0.9324], ["O", 0.6436, 0.3324, 0.6621], ["Zr", 0.6653, 0.1413, 0.9378], ["O", 0.9286, 0.3044, 0.838], ["N", 0.1437, 0.6911, 0.7777], ["Hf", 0.5951, 0.592, 0.8599], ["N", 0.1482, 0.8197, 0.6678], ["O", 0.4755, 0.5284, 0.6603], ["O", 0.6709, 0.7684, 0.8828], ["O", 0.6627, 0.0364, 0.8346], ["O", 0.8391, 0.1748, 0.6636], ["O", 0.9392, 0.5366, 0.8547], ["O", 0.076, 0.9733, 0.7234], ["O", 0.4471, 0.2067, 0.9061], ["Zr", 0.7723, 0.3195, 0.8708], ["Zr", 0.5276, 0.0635, 0.8051], ["Hf", 0.5421, 0.8835, 0.6985], ["O", 0.9369, 0.0288, 0.7829], ["O", 0.7897, 0.5576, 0.7301], ["O", 0.1679, 0.8343, 0.9594], ["Zr", 0.1669, 0.6665, 0.6894], ["N", 0.2911, 0.3177, 0.7247], ["Hf", 0.228, 0.922, 0.7384], ["O", 0.9258, 0.252, 0.7686], ["O", 0.2478, 0.0693, 0.8716], ["O", 0.3382, 0.6521, 0.9588], ["O", 0.173, 0.7237, 0.8372], ["N", 0.037, 0.8684, 0.8361], ["Hf", 0.6605, 0.6725, 0.6826], ["Zr", 0.847, 0.974, 0.7402], ["O", 0.0592, 0.7256, 0.7203], ["O", 0.4097, 0.8283, 0.7967], ["Zr", 0.7029, 0.9581, 0.873], ["Zr", 0.3752, 0.7435, 0.8394], ["O", 0.4689, 0.4725, 0.8973], ["Hf", 0.869, 0.8398, 0.8085], ["O", 0.0246, 0.0009, 0.6662], ["O", 0.3377, 0.1878, 0.6635], ["O", 0.4963, 0.9952, 0.9584], ["N", 0.6871, 0.3336, 0.9553], ["N", 0.3149, 0.0313, 0.7771], ["N", 0.1876, 0.288, 0.9052], ["Hf", 0.1862, 0.1488, 0.6969], ["O", 0.8429, 0.6663, 0.958], ["Zr", 0.395, 0.2408, 0.7579], ["O", 0.905, 0.0676, 0.8946], ["Zr", 0.348, 0.489, 0.6977], ["N", 0.8302, 0.1429, 0.9577], ["N", 0.2181, 0.5224, 0.8431], ["O", 0.1718, 0.3281, 0.6682], ["Zr", 0.8529, 0.1255, 0.8097], ["N", 0.9181, 0.3422, 0.904], ["O", 0.5522, 0.5115, 0.7108], ["Hf", 0.3116, 0.4267, 0.8174], ["N", 0.9898, 0.4917, 0.6695], ["O", 0.6285, 0.2689, 0.7169], ["O", 0.6843, 0.0641, 0.7811], ["O", 0.375, 0.9751, 0.8376], ["N", 0.3429, 0.1077, 0.7183], ["Zr", 0.5954, 0.6204, 0.7505], ["N", 0.7329, 0.4526, 0.8972], ["Zr", 0.412, 0.0171, 0.8815], ["Zr", 0.0383, 0.0327, 0.8638], ["O", 0.4973, 0.0026, 0.6676], ["O", 0.7359, 0.6287, 0.826], ["O", 0.9906, 0.8652, 0.8947], ["O", 0.4849, 0.6439, 0.8338], ["O", 0.5564, 0.4428, 0.7727], ["Zr", 0.7907, 0.4532, 0.6945], ["N", 0.1641, 0.2502, 0.8463], ["O", 0.6287, 0.2561, 0.8335], ["O", 0.7336, 0.7902, 0.7719], ["O", 0.3436, 0.8273, 0.7236], ["N", 0.6949, 0.0282, 0.7236], ["Zr", 0.0971, 0.3734, 0.8742], ["N", 0.8549, 0.9731, 0.8385], ["O", 0.042, 0.5359, 0.9603], ["N", 0.6372, 0.1115, 0.8927], ["O", 0.4756, 0.853, 0.875], ["N", 0.8184, 0.6459, 0.6668], ["Hf", 0.6577, 0.4198, 0.8081], ["Zr", 0.0475, 0.7361, 0.8702], ["Hf", 0.98, 0.8217, 0.69], ["O", 0.4903, 0.6959, 0.7185], ["Hf", 0.4879, 0.1656, 0.6853], ["O", 0.3262, 0.6653, 0.667], ["Zr", 0.9435, 0.6311, 0.7609], ["Hf", 0.7362, 0.21, 0.748], ["O", 0.2494, 0.8398, 0.8977], ["Zr", 0.9997, 0.8325, 0.938], ["Hf", 0.1343, 0.3279, 0.7533]]}, "definitions": "The barrier for holes is the channel's valence edge less the insulator's, and that for electrons is the insulator's conduction edge less the channel's. By our own rule, the glass's valence edge passes over one filled level for every 20 anions, which in oxides usually puts it 0.2 to 0.7 eV under the highest, and with nitrogen can put it further. Its conduction edge passes over up to as many empty levels that are spread over fewer than ten atoms.", "run_times": ["r²SCAN and HSE06 on the channel's crystal (4 atoms): 11 s on 16 vCPUs (Intel Xeon).", "melt, quench and vibrations of the glass with PET-MAD, 6 runs (104 atoms): 1,977 to 2,547 s each on 4 vCPUs (AMD EPYC).", "r²SCAN relaxation of the glass in the DFT code, 6 runs (104 atoms): 116 to 1,051 s each on 16 vCPUs (AMD EPYC, Intel Xeon).", "levels of the glass in the DFT code, once with HSE06 and twice with dielectric-dependent PBE0, 6 runs (104 atoms): 361 to 613 s each on 16 vCPUs (AMD EPYC, Intel Xeon).", "melt and quench of the insulator on the channel with PET-MAD, 10 runs (285 atoms): 1,681 to 1,999 s each on 16 vCPUs (AMD EPYC).", "r²SCAN relaxation of the stack in the DFT code, 10 runs (375 atoms): 446 to 1,885 s each on 16 vCPUs (AMD EPYC, Intel Xeon)."]}